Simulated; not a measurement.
{"material": "amorphous Si₀.₇Zr₀.₃O₂ on 4H-SiC", "family": "amorphous insulators on GaN and silicon carbide", "design": {"channel": "4H-SiC", "host": "Si", "guest": "Zr", "share": 0.3, "nitrogen": 0}, "what": "one periodic stack of amorphous Si₀.₇Zr₀.₃O₂ and 4H-SiC(0001), with two interfaces", "formula": "Zr10C120H24O80Si144", "method": "Quenched from the melt with the learned potential PET-MAD, and partly relaxed in r²SCAN with the channel's inner planes held. The barriers use this stack's line-up, HSE06 edges for the channel, and dielectric-dependent PBE0 edges for the vibrating glass. The channel is two mirrored halves, whose backs are capped with hydrogen and face each other across a gap.", "check_against_measurements": {"summary": "Barriers for holes were compared with 18 photoemission values from three groups, mostly of simple oxides on GaN. A change of insulator within one group's values was 0.63 eV off, against 1.03 eV for predicting no change, but among the metal oxides alone it was hardly better than predicting no change. Barriers for electrons failed the same check (1.6 eV off, no better than no change), and oxynitrides, the interface's own dipole and the other properties are unchecked.", "properties": {"barrier for holes": {"bar": "missed, with an error in a change of 0.63 eV, where 0.5 was allowed and predicting no change gives 1.03", "least_change_taken_as_resolved": "0.65 eV"}}, "failed": {"barrier for electrons": "an error in a change of 1.63 eV, against a bar of 0.50 and 1.60 for predicting no change"}}, "known_limit": "Against 12 measured cases on GaN and SiC, ten of this method's conduction edges were within about 0.8 eV, as often high as low. MgO's was about 3 eV too low, and that of an oxide of Al and Ti 1.5 eV too high. So a change in the barrier for electrons between insulators was no better than predicting none.", "caveats": ["By our own rule, a cell is partly crystallised if its cations' strongest Bragg peak is over half a perfect crystal's. Glassy ones have 0.15 to 0.4 of it, and some lie between.", "The hybrid's gaps of these glasses can miss those of real films by about 2 eV either way. Silica's is 9.9 eV against a measured 8.9 (Afanas'ev and Stesmans, 2000), and MgO's barriers on GaN are 2.3 eV for holes and 0.1 for electrons, against a measured 1.2 and 2.8 (Supardan and colleagues, 2019)."], "against_photoemission": "This very pair wasn't compared. In the check's SiO₂ on 4H-SiC, the insulator's conduction edge over the channel's valence edge is 0.13 eV above one group's measured value, and the barrier for holes is 0.88 eV above one group's measured value. This design may miss by another amount.", "quench_ps": 13.8, "partly_crystallised": false, "strongest_bragg_peak_of_the_cations": 0.218, "barriers_ev": {"electrons": 1.828, "holes": 3.225}, "r2scan_gap_at_one_k_point_ev": 2.765, "largest_force_left_ev_angstrom": 0.06, "structure_from_learned_potential": {"lattice_angstrom": [[9.228, 5.328, 0.0], [-9.228, 5.328, 0.0], [0.0, 0.0, 44.822]], "sites_fractional": [["Si", 0.9944, 0.5004, 0.6094], ["Si", 0.1616, 0.8329, 0.6124], ["Si", 0.9983, 0.0029, 0.6104], ["Si", 0.1678, 0.3411, 0.6093], ["Si", 0.329, 0.6682, 0.6121], ["Si", 0.3284, 0.1681, 0.612], ["Si", 0.495, 0.4978, 0.6125], ["Si", 0.6627, 0.8305, 0.6132], ["Si", 0.5011, 0.006, 0.6122], ["Si", 0.6663, 0.336, 0.6107], ["Si", 0.8309, 0.6658, 0.6108], ["Si", 0.8367, 0.167, 0.6119], ["C", 0.1631, 0.6678, 0.5974], ["C", 0.3304, 0.0003, 0.5987], ["C", 0.1644, 0.1702, 0.5967], ["C", 0.3347, 0.5056, 0.5966], ["C", 0.4983, 0.8356, 0.599], ["C", 0.4978, 0.3326, 0.5977], ["C", 0.6634, 0.6657, 0.5985], ["C", 0.8286, 0.9976, 0.5975], ["C", 0.6695, 0.1695, 0.5981], ["C", 0.8307, 0.5012, 0.5956], ["C", 0.9976, 0.8348, 0.5977], ["C", 0.9979, 0.3351, 0.5967], ["Si", 0.1662, 0.6671, 0.5553], ["Si", 0.3327, 0.9999, 0.5559], ["Si", 0.1665, 0.1674, 0.555], ["Si", 0.334, 0.5013, 0.555], ["Si", 0.4999, 0.8337, 0.556], ["Si", 0.4995, 0.3332, 0.5555], ["Si", 0.6658, 0.6665, 0.5558], ["Si", 0.8319, 0.9991, 0.5554], ["Si", 0.6674, 0.1671, 0.5555], ["Si", 0.8327, 0.5001, 0.5544], ["Si", 0.9997, 0.8335, 0.5554], ["Si", 0.9993, 0.3334, 0.5548], ["C", 0.1667, 0.5, 0.5413], ["C", 0.3333, 0.8333, 0.5413], ["C", 0.1667, 1.0, 0.5413], ["C", 0.3333, 0.3333, 0.5413], ["C", 0.5, 0.6667, 0.5413], ["C", 0.5, 0.1667, 0.5413], ["C", 0.6667, 0.5, 0.5413], ["C", 0.8333, 0.8333, 0.5413], ["C", 0.6667, 1.0, 0.5413], ["C", 0.8333, 0.3333, 0.5413], ["C", 0.0, 0.6667, 0.5413], ["C", 0.0, 0.1667, 0.5413], ["Si", 0.1667, 0.5, 0.4991], ["Si", 0.3333, 0.8333, 0.4991], ["Si", 0.1667, 1.0, 0.4991], ["Si", 0.3333, 0.3333, 0.4991], ["Si", 0.5, 0.6667, 0.4991], ["Si", 0.5, 0.1667, 0.4991], ["Si", 0.6667, 0.5, 0.4991], ["Si", 0.8333, 0.8333, 0.4991], ["Si", 0.6667, 1.0, 0.4991], ["Si", 0.8333, 0.3333, 0.4991], ["Si", 0.0, 0.6667, 0.4991], ["Si", 0.0, 0.1667, 0.4991], ["C", 0.1667, 0.6667, 0.485], ["C", 0.3333, 0.0, 0.485], ["C", 0.1667, 0.1667, 0.485], ["C", 0.3333, 0.5, 0.485], ["C", 0.5, 0.8333, 0.485], ["C", 0.5, 0.3333, 0.485], ["C", 0.6667, 0.6667, 0.485], ["C", 0.8333, 0.0, 0.485], ["C", 0.6667, 0.1667, 0.485], ["C", 0.8333, 0.5, 0.485], ["C", 0.0, 0.8333, 0.485], ["C", 0.0, 0.3333, 0.485], ["Si", 0.1667, 0.6667, 0.4429], ["Si", 0.3333, 0.0, 0.4429], ["Si", 0.1667, 0.1667, 0.4429], ["Si", 0.3333, 0.5, 0.4429], ["Si", 0.5, 0.8333, 0.4429], ["Si", 0.5, 0.3333, 0.4429], ["Si", 0.6667, 0.6667, 0.4429], ["Si", 0.8333, 0.0, 0.4429], ["Si", 0.6667, 0.1667, 0.4429], ["Si", 0.8333, 0.5, 0.4429], ["Si", 0.0, 0.8333, 0.4429], ["Si", 0.0, 0.3333, 0.4429], ["C", 1.0, 0.5, 0.429], ["C", 0.1667, 0.8333, 0.429], ["C", 0.0, 0.0, 0.429], ["C", 0.1667, 0.3333, 0.429], ["C", 0.3333, 0.6667, 0.429], ["C", 0.3333, 0.1667, 0.429], ["C", 0.5, 0.5, 0.429], ["C", 0.6667, 0.8333, 0.429], ["C", 0.5, 1.0, 0.429], ["C", 0.6667, 0.3333, 0.429], ["C", 0.8333, 0.6667, 0.429], ["C", 0.8333, 0.1667, 0.429], ["Si", 1.0, 0.5, 0.3867], ["Si", 0.1667, 0.8333, 0.3867], ["Si", 0.0, 0.0, 0.3867], ["Si", 0.1667, 0.3333, 0.3867], ["Si", 0.3333, 0.6667, 0.3867], ["Si", 0.3333, 0.1667, 0.3867], ["Si", 0.5, 0.5, 0.3867], ["Si", 0.6667, 0.8333, 0.3867], ["Si", 0.5, 1.0, 0.3867], ["Si", 0.6667, 0.3333, 0.3867], ["Si", 0.8333, 0.6667, 0.3867], ["Si", 0.8333, 0.1667, 0.3867], ["C", 0.1667, 0.6667, 0.3726], ["C", 0.3333, 0.0, 0.3726], ["C", 0.1667, 0.1667, 0.3726], ["C", 0.3333, 0.5, 0.3726], ["C", 0.5, 0.8333, 0.3726], ["C", 0.5, 0.3333, 0.3726], ["C", 0.6667, 0.6667, 0.3726], ["C", 0.8333, 0.0, 0.3726], ["C", 0.6667, 0.1667, 0.3726], ["C", 0.8333, 0.5, 0.3726], ["C", 0.0, 0.8333, 0.3726], ["C", 0.0, 0.3333, 0.3726], ["H", 0.1667, 0.6667, 0.3488], ["H", 0.3333, 0.0, 0.3488], ["H", 0.1667, 0.1667, 0.3488], ["H", 0.3333, 0.5, 0.3488], ["H", 0.5, 0.8333, 0.3488], ["H", 0.5, 0.3333, 0.3488], ["H", 0.6667, 0.6667, 0.3488], ["H", 0.8333, 0.0, 0.3488], ["H", 0.6667, 0.1667, 0.3488], ["H", 0.8333, 0.5, 0.3488], ["H", 0.0, 0.8333, 0.3488], ["H", 0.0, 0.3333, 0.3488], ["Si", 0.0041, 0.5033, 0.0023], ["Si", 0.1705, 0.8387, 0.9996], ["Si", 0.9995, 0.0024, 0.9995], ["Si", 0.1727, 0.3345, 0.0004], ["Si", 0.335, 0.6673, 0.9986], ["Si", 0.3338, 0.1676, 0.0009], ["Si", 0.5073, 0.5051, 0.9964], ["Si", 0.6652, 0.8498, 0.9979], ["Si", 0.4944, 0.0021, 1.0], ["Si", 0.6701, 0.3363, 0.0015], ["Si", 0.8367, 0.6664, 0.9986], ["Si", 0.8375, 0.1722, 0.0007], ["C", 0.1706, 0.6711, 0.0136], ["C", 0.3328, 0.0024, 0.0157], ["C", 0.1667, 0.1664, 0.0144], ["C", 0.3392, 0.503, 0.0129], ["C", 0.4967, 0.8358, 0.0137], ["C", 0.5019, 0.3372, 0.0132], ["C", 0.6708, 0.6764, 0.0105], ["C", 0.8349, 0.0043, 0.0141], ["C", 0.6663, 0.1665, 0.0138], ["C", 0.8356, 0.503, 0.0158], ["C", 0.0008, 0.8347, 0.0126], ["C", 0.005, 0.3362, 0.0142], ["Si", 0.168, 0.668, 0.056], ["Si", 0.3332, 0.0002, 0.0568], ["Si", 0.1664, 0.1663, 0.0563], ["Si", 0.335, 0.5008, 0.0554], ["Si", 0.4992, 0.8334, 0.0558], ["Si", 0.5002, 0.3345, 0.0557], ["Si", 0.6673, 0.6687, 0.0546], ["Si", 0.8333, 0.0002, 0.0561], ["Si", 0.6662, 0.1662, 0.0562], ["Si", 0.8336, 0.5008, 0.0569], ["Si", 1.0, 0.8333, 0.0556], ["Si", 0.0009, 0.3335, 0.0564], ["C", 0.1667, 0.5, 0.0701], ["C", 0.3333, 0.8333, 0.0701], ["C", 0.1667, 1.0, 0.0701], ["C", 0.3333, 0.3333, 0.0701], ["C", 0.5, 0.6667, 0.0701], ["C", 0.5, 0.1667, 0.0701], ["C", 0.6667, 0.5, 0.0701], ["C", 0.8333, 0.8333, 0.0701], ["C", 0.6667, 1.0, 0.0701], ["C", 0.8333, 0.3333, 0.0701], ["C", 0.0, 0.6667, 0.0701], ["C", 0.0, 0.1667, 0.0701], ["Si", 0.1667, 0.5, 0.1123], ["Si", 0.3333, 0.8333, 0.1123], ["Si", 0.1667, 1.0, 0.1123], ["Si", 0.3333, 0.3333, 0.1123], ["Si", 0.5, 0.6667, 0.1123], ["Si", 0.5, 0.1667, 0.1123], ["Si", 0.6667, 0.5, 0.1123], ["Si", 0.8333, 0.8333, 0.1123], ["Si", 0.6667, 1.0, 0.1123], ["Si", 0.8333, 0.3333, 0.1123], ["Si", 0.0, 0.6667, 0.1123], ["Si", 0.0, 0.1667, 0.1123], ["C", 0.1667, 0.6667, 0.1264], ["C", 0.3333, 0.0, 0.1264], ["C", 0.1667, 0.1667, 0.1264], ["C", 0.3333, 0.5, 0.1264], ["C", 0.5, 0.8333, 0.1264], ["C", 0.5, 0.3333, 0.1264], ["C", 0.6667, 0.6667, 0.1264], ["C", 0.8333, 0.0, 0.1264], ["C", 0.6667, 0.1667, 0.1264], ["C", 0.8333, 0.5, 0.1264], ["C", 0.0, 0.8333, 0.1264], ["C", 0.0, 0.3333, 0.1264], ["Si", 0.1667, 0.6667, 0.1685], ["Si", 0.3333, 0.0, 0.1685], ["Si", 0.1667, 0.1667, 0.1685], ["Si", 0.3333, 0.5, 0.1685], ["Si", 0.5, 0.8333, 0.1685], ["Si", 0.5, 0.3333, 0.1685], ["Si", 0.6667, 0.6667, 0.1685], ["Si", 0.8333, 0.0, 0.1685], ["Si", 0.6667, 0.1667, 0.1685], ["Si", 0.8333, 0.5, 0.1685], ["Si", 0.0, 0.8333, 0.1685], ["Si", 0.0, 0.3333, 0.1685], ["C", 1.0, 0.5, 0.1824], ["C", 0.1667, 0.8333, 0.1824], ["C", 0.0, 0.0, 0.1824], ["C", 0.1667, 0.3333, 0.1824], ["C", 0.3333, 0.6667, 0.1824], ["C", 0.3333, 0.1667, 0.1824], ["C", 0.5, 0.5, 0.1824], ["C", 0.6667, 0.8333, 0.1824], ["C", 0.5, 1.0, 0.1824], ["C", 0.6667, 0.3333, 0.1824], ["C", 0.8333, 0.6667, 0.1824], ["C", 0.8333, 0.1667, 0.1824], ["Si", 1.0, 0.5, 0.2247], ["Si", 0.1667, 0.8333, 0.2247], ["Si", 0.0, 0.0, 0.2247], ["Si", 0.1667, 0.3333, 0.2247], ["Si", 0.3333, 0.6667, 0.2247], ["Si", 0.3333, 0.1667, 0.2247], ["Si", 0.5, 0.5, 0.2247], ["Si", 0.6667, 0.8333, 0.2247], ["Si", 0.5, 1.0, 0.2247], ["Si", 0.6667, 0.3333, 0.2247], ["Si", 0.8333, 0.6667, 0.2247], ["Si", 0.8333, 0.1667, 0.2247], ["C", 0.1667, 0.6667, 0.2388], ["C", 0.3333, 0.0, 0.2388], ["C", 0.1667, 0.1667, 0.2388], ["C", 0.3333, 0.5, 0.2388], ["C", 0.5, 0.8333, 0.2388], ["C", 0.5, 0.3333, 0.2388], ["C", 0.6667, 0.6667, 0.2388], ["C", 0.8333, 0.0, 0.2388], ["C", 0.6667, 0.1667, 0.2388], ["C", 0.8333, 0.5, 0.2388], ["C", 0.0, 0.8333, 0.2388], ["C", 0.0, 0.3333, 0.2388], ["H", 0.1667, 0.6667, 0.2626], ["H", 0.3333, 0.0, 0.2626], ["H", 0.1667, 0.1667, 0.2626], ["H", 0.3333, 0.5, 0.2626], ["H", 0.5, 0.8333, 0.2626], ["H", 0.5, 0.3333, 0.2626], ["H", 0.6667, 0.6667, 0.2626], ["H", 0.8333, 0.0, 0.2626], ["H", 0.6667, 0.1667, 0.2626], ["H", 0.8333, 0.5, 0.2626], ["H", 0.0, 0.8333, 0.2626], ["H", 0.0, 0.3333, 0.2626], ["O", 0.1951, 0.4689, 0.9186], ["Zr", 0.3679, 0.193, 0.8836], ["Si", 0.827, 0.4996, 0.6616], ["O", 0.3197, 0.0305, 0.9134], ["Zr", 0.1649, 0.5089, 0.6761], ["O", 0.5697, 0.4259, 0.8063], ["O", 0.6974, 0.3538, 0.9655], ["O", 0.8945, 0.5399, 0.7502], ["O", 0.8365, 0.5108, 0.6968], ["O", 0.199, 0.1437, 0.8532], ["O", 0.4714, 0.6452, 0.9129], ["O", 0.4407, 0.304, 0.7066], ["O", 0.6708, 0.1317, 0.92], ["O", 0.8452, 0.4414, 0.9181], ["O", 0.3152, 0.1748, 0.6478], ["O", 0.8273, 0.984, 0.6922], ["Zr", 0.4781, 0.0082, 0.8269], ["O", 0.2762, 0.461, 0.7024], ["Si", 0.3279, 0.0091, 0.9486], ["O", 0.3194, 0.4028, 0.8199], ["O", 0.9907, 0.0025, 0.9632], ["O", 0.5981, 0.3304, 0.7529], ["O", 0.8611, 0.7061, 0.8073], ["Si", 0.7286, 0.0466, 0.9414], ["Si", 0.7081, 0.7532, 0.743], ["O", 0.1734, 0.3644, 0.6454], ["O", 0.7787, 0.2866, 0.8718], ["Si", 0.2237, 0.6521, 0.7687], ["Si", 0.7755, 0.0337, 0.7804], ["O", 0.3282, 0.1485, 0.9647], ["O", 0.321, 0.8172, 0.757], ["Si", 0.293, 0.4338, 0.7851], ["O", 0.3482, 0.8224, 0.8448], ["O", 0.8599, 0.3913, 0.8184], ["Zr", 0.0918, 0.1879, 0.8251], ["O", 0.9795, 0.2516, 0.8455], ["Si", 0.5521, 0.4341, 0.7702], ["O", 0.5678, 0.6509, 0.8286], ["Zr", 0.5588, 0.5192, 0.915], ["O", 0.0833, 0.9082, 0.7012], ["Si", 0.5038, 0.2214, 0.7256], ["O", 0.9952, 0.5021, 0.9659], ["O", 0.554, 0.9064, 0.694], ["O", 0.337, 0.6639, 0.9624], ["Si", 0.9173, 0.3632, 0.8501], ["O", 0.4713, 0.0081, 0.9634], ["Zr", 0.9137, 0.563, 0.7936], ["O", 0.1247, 0.3121, 0.7814], ["Si", 0.9682, 0.0172, 0.9279], ["O", 0.6886, 0.3573, 0.6472], ["O", 0.8323, 0.6432, 0.6471], ["Si", 0.9016, 0.7882, 0.8842], ["O", 0.9757, 0.3831, 0.7052], ["O", 0.3079, 0.6627, 0.6482], ["O", 0.0759, 0.0995, 0.7407], ["O", 0.6583, 0.0325, 0.8034], ["Si", 0.0428, 0.9378, 0.7347], ["O", 0.4759, 0.4819, 0.6484], ["O", 0.4855, 0.4221, 0.8655], ["O", 0.4776, 0.1415, 0.8551], ["Zr", 0.1799, 0.7137, 0.8717], ["Si", 0.6646, 0.8531, 0.6855], ["O", 0.8457, 0.6367, 0.962], ["Si", 0.325, 0.6336, 0.9265], ["O", 0.2779, 0.7372, 0.9099], ["O", 0.5181, 0.0328, 0.6479], ["O", 0.0762, 0.2079, 0.6901], ["O", 0.8392, 0.1741, 0.9642], ["Si", 0.7128, 0.2879, 0.9044], ["O", 0.1424, 0.8223, 0.6486], ["Zr", 0.0433, 0.2681, 0.735], ["O", 0.19, 0.8619, 0.9631], ["Si", 0.2935, 0.952, 0.7646], ["O", 0.7535, 0.6529, 0.8966], ["O", 0.3454, 0.3355, 0.9152], ["O", 0.1206, 0.5327, 0.7439], ["O", 0.5763, 0.315, 0.9056], ["O", 0.6523, 0.8994, 0.9632], ["Si", 0.8486, 0.4885, 0.9522], ["O", 0.8765, 0.817, 0.7385], ["O", 0.6324, 0.7303, 0.7106], ["O", 0.6577, 0.8176, 0.6499], ["Si", 0.1622, 0.8332, 0.6845], ["O", 0.6445, 0.6006, 0.7599], ["Si", 0.9706, 0.5257, 0.7201], ["O", 0.9016, 0.026, 0.8021], ["O", 0.858, 0.8712, 0.8585], ["O", 0.9927, 0.9006, 0.9106], ["O", 0.5824, 0.1637, 0.7026], ["O", 0.348, 0.016, 0.7972], ["Zr", 0.3282, 0.3305, 0.6761], ["O", 0.1072, 0.6667, 0.6982], ["O", 0.384, 0.3869, 0.7637], ["O", 0.1842, 0.3244, 0.9647], ["Si", 0.201, 0.3275, 0.929], ["O", 0.0766, 0.1776, 0.9155], ["O", 0.694, 0.8631, 0.7674], ["Zr", 0.7684, 0.8084, 0.8201], ["O", 0.8112, 0.9934, 0.9189], ["O", 0.3752, 0.0802, 0.7411], ["Si", 0.4989, 0.0137, 0.6836], ["O", 0.8492, 0.1557, 0.755], ["O", 0.0198, 0.7545, 0.8692], ["Si", 0.9451, 0.0977, 0.669], ["O", 0.9965, 0.0121, 0.6466], ["O", 0.9741, 0.4961, 0.6468], ["O", 0.1223, 0.8924, 0.76], ["O", 0.33, 0.93, 0.6911], ["O", 0.1242, 0.6535, 0.7959], ["O", 0.8625, 0.1637, 0.6482], ["Si", 0.4935, 0.4779, 0.8326], ["O", 0.0578, 0.5109, 0.8606], ["O", 0.3348, 0.5986, 0.7799], ["O", 0.5268, 0.5086, 0.9604]]}, "structure_after_r2scan": {"lattice_angstrom": [[9.228, 5.328, 0.0], [-9.228, 5.328, 0.0], [0.0, 0.0, 44.822]], "sites_fractional": [["Si", 0.9948, 0.4983, 0.6093], ["Si", 0.1624, 0.8312, 0.6122], ["Si", 0.9982, 0.0006, 0.6105], ["Si", 0.168, 0.3376, 0.6092], ["Si", 0.3286, 0.6652, 0.6122], ["Si", 0.3288, 0.1655, 0.6119], ["Si", 0.496, 0.4963, 0.6121], ["Si", 0.6631, 0.8283, 0.6129], ["Si", 0.501, 0.0026, 0.6123], ["Si", 0.6661, 0.3336, 0.6108], ["Si", 0.8314, 0.6638, 0.6109], ["Si", 0.8365, 0.1645, 0.6119], ["C", 0.1633, 0.666, 0.5975], ["C", 0.3313, 0.9984, 0.5988], ["C", 0.1645, 0.1674, 0.5968], ["C", 0.3347, 0.5031, 0.5967], ["C", 0.4982, 0.8331, 0.5992], ["C", 0.4981, 0.3308, 0.5977], ["C", 0.6643, 0.6641, 0.5984], ["C", 0.8288, 0.9957, 0.5975], ["C", 0.6689, 0.167, 0.5984], ["C", 0.8308, 0.4991, 0.5957], ["C", 0.998, 0.833, 0.5979], ["C", 0.9983, 0.3331, 0.5969], ["Si", 0.1662, 0.6667, 0.5553], ["Si", 0.3329, 0.9996, 0.5559], ["Si", 0.1665, 0.1669, 0.555], ["Si", 0.3341, 0.501, 0.5551], ["Si", 0.4997, 0.8331, 0.556], ["Si", 0.4996, 0.3328, 0.5555], ["Si", 0.666, 0.6661, 0.5557], ["Si", 0.8319, 0.9988, 0.5554], ["Si", 0.6674, 0.1667, 0.5556], ["Si", 0.8327, 0.4998, 0.5545], ["Si", 0.9996, 0.8332, 0.5554], ["Si", 0.9993, 0.333, 0.5549], ["C", 0.1667, 0.5, 0.5413], ["C", 0.3333, 0.8333, 0.5413], ["C", 0.1667, 1.0, 0.5413], ["C", 0.3333, 0.3333, 0.5413], ["C", 0.5, 0.6667, 0.5413], ["C", 0.5, 0.1667, 0.5413], ["C", 0.6667, 0.5, 0.5413], ["C", 0.8333, 0.8333, 0.5413], ["C", 0.6667, 1.0, 0.5413], ["C", 0.8333, 0.3333, 0.5413], ["C", 0.0, 0.6667, 0.5413], ["C", 0.0, 0.1667, 0.5413], ["Si", 0.1667, 0.5, 0.4991], ["Si", 0.3333, 0.8333, 0.4991], ["Si", 0.1667, 1.0, 0.4991], ["Si", 0.3333, 0.3333, 0.4991], ["Si", 0.5, 0.6667, 0.4991], ["Si", 0.5, 0.1667, 0.4991], ["Si", 0.6667, 0.5, 0.4991], ["Si", 0.8333, 0.8333, 0.4991], ["Si", 0.6667, 1.0, 0.4991], ["Si", 0.8333, 0.3333, 0.4991], ["Si", 0.0, 0.6667, 0.4991], ["Si", 0.0, 0.1667, 0.4991], ["C", 0.1667, 0.6667, 0.485], ["C", 0.3333, 0.0, 0.485], ["C", 0.1667, 0.1667, 0.485], ["C", 0.3333, 0.5, 0.485], ["C", 0.5, 0.8333, 0.485], ["C", 0.5, 0.3333, 0.485], ["C", 0.6667, 0.6667, 0.485], ["C", 0.8333, 0.0, 0.485], ["C", 0.6667, 0.1667, 0.485], ["C", 0.8333, 0.5, 0.485], ["C", 0.0, 0.8333, 0.485], ["C", 0.0, 0.3333, 0.485], ["Si", 0.1667, 0.6667, 0.4429], ["Si", 0.3333, 0.0, 0.4429], ["Si", 0.1667, 0.1667, 0.4429], ["Si", 0.3333, 0.5, 0.4429], ["Si", 0.5, 0.8333, 0.4429], ["Si", 0.5, 0.3333, 0.4429], ["Si", 0.6667, 0.6667, 0.4429], ["Si", 0.8333, 0.0, 0.4429], ["Si", 0.6667, 0.1667, 0.4429], ["Si", 0.8333, 0.5, 0.4429], ["Si", 0.0, 0.8333, 0.4429], ["Si", 0.0, 0.3333, 0.4429], ["C", 1.0, 0.5, 0.429], ["C", 0.1667, 0.8333, 0.429], ["C", 0.0, 0.0, 0.429], ["C", 0.1667, 0.3333, 0.429], ["C", 0.3333, 0.6667, 0.429], ["C", 0.3333, 0.1667, 0.429], ["C", 0.5, 0.5, 0.429], ["C", 0.6667, 0.8333, 0.429], ["C", 0.5, 1.0, 0.429], ["C", 0.6667, 0.3333, 0.429], ["C", 0.8333, 0.6667, 0.429], ["C", 0.8333, 0.1667, 0.429], ["Si", 1.0, 0.5, 0.3867], ["Si", 0.1667, 0.8333, 0.3867], ["Si", 0.0, 0.0, 0.3867], ["Si", 0.1667, 0.3333, 0.3867], ["Si", 0.3333, 0.6667, 0.3867], ["Si", 0.3333, 0.1667, 0.3867], ["Si", 0.5, 0.5, 0.3867], ["Si", 0.6667, 0.8333, 0.3867], ["Si", 0.5, 1.0, 0.3867], ["Si", 0.6667, 0.3333, 0.3867], ["Si", 0.8333, 0.6667, 0.3867], ["Si", 0.8333, 0.1667, 0.3867], ["C", 0.1667, 0.6667, 0.3726], ["C", 0.3333, 0.0, 0.3726], ["C", 0.1667, 0.1667, 0.3726], ["C", 0.3333, 0.5, 0.3726], ["C", 0.5, 0.8333, 0.3726], ["C", 0.5, 0.3333, 0.3726], ["C", 0.6667, 0.6667, 0.3726], ["C", 0.8333, 0.0, 0.3726], ["C", 0.6667, 0.1667, 0.3726], ["C", 0.8333, 0.5, 0.3726], ["C", 0.0, 0.8333, 0.3726], ["C", 0.0, 0.3333, 0.3726], ["H", 0.1667, 0.6667, 0.3488], ["H", 0.3333, 0.0, 0.3488], ["H", 0.1667, 0.1667, 0.3488], ["H", 0.3333, 0.5, 0.3488], ["H", 0.5, 0.8333, 0.3488], ["H", 0.5, 0.3333, 0.3488], ["H", 0.6667, 0.6667, 0.3488], ["H", 0.8333, 0.0, 0.3488], ["H", 0.6667, 0.1667, 0.3488], ["H", 0.8333, 0.5, 0.3488], ["H", 0.0, 0.8333, 0.3488], ["H", 0.0, 0.3333, 0.3488], ["Si", 0.0037, 0.5017, 0.0023], ["Si", 0.17, 0.837, 0.9999], ["Si", 0.9987, 0.0, 0.9998], ["Si", 0.1718, 0.3322, 0.0005], ["Si", 0.3343, 0.6652, 0.999], ["Si", 0.3332, 0.1658, 0.0012], ["Si", 0.5058, 0.5024, 0.9972], ["Si", 0.6648, 0.8469, 0.9983], ["Si", 0.4945, 0.0004, 0.0003], ["Si", 0.6696, 0.3342, 0.0017], ["Si", 0.8359, 0.6642, 0.9988], ["Si", 0.8371, 0.1698, 0.0009], ["C", 0.1702, 0.6695, 0.0136], ["C", 0.3326, 0.001, 0.0158], ["C", 0.166, 0.1646, 0.0144], ["C", 0.3379, 0.5009, 0.013], ["C", 0.4962, 0.8337, 0.0137], ["C", 0.5016, 0.3352, 0.0133], ["C", 0.6703, 0.6743, 0.0106], ["C", 0.8346, 0.0023, 0.0143], ["C", 0.6664, 0.1651, 0.0139], ["C", 0.8351, 0.5011, 0.0158], ["C", 0.0002, 0.8328, 0.0127], ["C", 0.0047, 0.3348, 0.0141], ["Si", 0.1678, 0.6677, 0.056], ["Si", 0.3331, 0.9998, 0.0568], ["Si", 0.1662, 0.1658, 0.0563], ["Si", 0.3347, 0.5003, 0.0555], ["Si", 0.499, 0.833, 0.0559], ["Si", 0.5, 0.3338, 0.0558], ["Si", 0.6674, 0.6685, 0.0548], ["Si", 0.8333, 0.9999, 0.0561], ["Si", 0.6661, 0.1658, 0.0561], ["Si", 0.8335, 0.5005, 0.0568], ["Si", 0.9998, 0.8329, 0.0556], ["Si", 0.0009, 0.3332, 0.0563], ["C", 0.1667, 0.5, 0.0701], ["C", 0.3333, 0.8333, 0.0701], ["C", 0.1667, 1.0, 0.0701], ["C", 0.3333, 0.3333, 0.0701], ["C", 0.5, 0.6667, 0.0701], ["C", 0.5, 0.1667, 0.0701], ["C", 0.6667, 0.5, 0.0701], ["C", 0.8333, 0.8333, 0.0701], ["C", 0.6667, 1.0, 0.0701], ["C", 0.8333, 0.3333, 0.0701], ["C", 0.0, 0.6667, 0.0701], ["C", 0.0, 0.1667, 0.0701], ["Si", 0.1667, 0.5, 0.1123], ["Si", 0.3333, 0.8333, 0.1123], ["Si", 0.1667, 1.0, 0.1123], ["Si", 0.3333, 0.3333, 0.1123], ["Si", 0.5, 0.6667, 0.1123], ["Si", 0.5, 0.1667, 0.1123], ["Si", 0.6667, 0.5, 0.1123], ["Si", 0.8333, 0.8333, 0.1123], ["Si", 0.6667, 1.0, 0.1123], ["Si", 0.8333, 0.3333, 0.1123], ["Si", 0.0, 0.6667, 0.1123], ["Si", 0.0, 0.1667, 0.1123], ["C", 0.1667, 0.6667, 0.1264], ["C", 0.3333, 0.0, 0.1264], ["C", 0.1667, 0.1667, 0.1264], ["C", 0.3333, 0.5, 0.1264], ["C", 0.5, 0.8333, 0.1264], ["C", 0.5, 0.3333, 0.1264], ["C", 0.6667, 0.6667, 0.1264], ["C", 0.8333, 0.0, 0.1264], ["C", 0.6667, 0.1667, 0.1264], ["C", 0.8333, 0.5, 0.1264], ["C", 0.0, 0.8333, 0.1264], ["C", 0.0, 0.3333, 0.1264], ["Si", 0.1667, 0.6667, 0.1685], ["Si", 0.3333, 0.0, 0.1685], ["Si", 0.1667, 0.1667, 0.1685], ["Si", 0.3333, 0.5, 0.1685], ["Si", 0.5, 0.8333, 0.1685], ["Si", 0.5, 0.3333, 0.1685], ["Si", 0.6667, 0.6667, 0.1685], ["Si", 0.8333, 0.0, 0.1685], ["Si", 0.6667, 0.1667, 0.1685], ["Si", 0.8333, 0.5, 0.1685], ["Si", 0.0, 0.8333, 0.1685], ["Si", 0.0, 0.3333, 0.1685], ["C", 1.0, 0.5, 0.1824], ["C", 0.1667, 0.8333, 0.1824], ["C", 0.0, 0.0, 0.1824], ["C", 0.1667, 0.3333, 0.1824], ["C", 0.3333, 0.6667, 0.1824], ["C", 0.3333, 0.1667, 0.1824], ["C", 0.5, 0.5, 0.1824], ["C", 0.6667, 0.8333, 0.1824], ["C", 0.5, 1.0, 0.1824], ["C", 0.6667, 0.3333, 0.1824], ["C", 0.8333, 0.6667, 0.1824], ["C", 0.8333, 0.1667, 0.1824], ["Si", 1.0, 0.5, 0.2247], ["Si", 0.1667, 0.8333, 0.2247], ["Si", 0.0, 0.0, 0.2247], ["Si", 0.1667, 0.3333, 0.2247], ["Si", 0.3333, 0.6667, 0.2247], ["Si", 0.3333, 0.1667, 0.2247], ["Si", 0.5, 0.5, 0.2247], ["Si", 0.6667, 0.8333, 0.2247], ["Si", 0.5, 1.0, 0.2247], ["Si", 0.6667, 0.3333, 0.2247], ["Si", 0.8333, 0.6667, 0.2247], ["Si", 0.8333, 0.1667, 0.2247], ["C", 0.1667, 0.6667, 0.2388], ["C", 0.3333, 0.0, 0.2388], ["C", 0.1667, 0.1667, 0.2388], ["C", 0.3333, 0.5, 0.2388], ["C", 0.5, 0.8333, 0.2388], ["C", 0.5, 0.3333, 0.2388], ["C", 0.6667, 0.6667, 0.2388], ["C", 0.8333, 0.0, 0.2388], ["C", 0.6667, 0.1667, 0.2388], ["C", 0.8333, 0.5, 0.2388], ["C", 0.0, 0.8333, 0.2388], ["C", 0.0, 0.3333, 0.2388], ["H", 0.1667, 0.6667, 0.2626], ["H", 0.3333, 0.0, 0.2626], ["H", 0.1667, 0.1667, 0.2626], ["H", 0.3333, 0.5, 0.2626], ["H", 0.5, 0.8333, 0.2626], ["H", 0.5, 0.3333, 0.2626], ["H", 0.6667, 0.6667, 0.2626], ["H", 0.8333, 0.0, 0.2626], ["H", 0.6667, 0.1667, 0.2626], ["H", 0.8333, 0.5, 0.2626], ["H", 0.0, 0.8333, 0.2626], ["H", 0.0, 0.3333, 0.2626], ["O", 0.1956, 0.4624, 0.9188], ["Zr", 0.3701, 0.1859, 0.8829], ["Si", 0.8275, 0.4962, 0.6614], ["O", 0.3201, 0.0271, 0.9138], ["Zr", 0.1638, 0.4989, 0.6756], ["O", 0.5693, 0.4132, 0.8057], ["O", 0.6975, 0.3512, 0.9655], ["O", 0.8997, 0.5364, 0.7503], ["O", 0.8368, 0.5043, 0.6967], ["O", 0.1997, 0.1361, 0.8524], ["O", 0.4719, 0.6389, 0.9136], ["O", 0.4484, 0.299, 0.7056], ["O", 0.6732, 0.1283, 0.9203], ["O", 0.8453, 0.4363, 0.9182], ["O", 0.3163, 0.1706, 0.6478], ["O", 0.8244, 0.9796, 0.6924], ["Zr", 0.4803, 0.9954, 0.8269], ["O", 0.2784, 0.4553, 0.7019], ["Si", 0.3279, 0.0068, 0.949], ["O", 0.3206, 0.3947, 0.8188], ["O", 0.9881, 0.9964, 0.9634], ["O", 0.6045, 0.324, 0.7521], ["O", 0.8672, 0.6968, 0.8085], ["Si", 0.7303, 0.0428, 0.9417], ["Si", 0.7108, 0.7431, 0.7425], ["O", 0.1746, 0.3562, 0.6456], ["O", 0.7816, 0.2795, 0.8718], ["Si", 0.2305, 0.6467, 0.7678], ["Si", 0.7763, 0.021, 0.7802], ["O", 0.3282, 0.1463, 0.9649], ["O", 0.3282, 0.8127, 0.7563], ["Si", 0.296, 0.4257, 0.7838], ["O", 0.3484, 0.8104, 0.8446], ["O", 0.8626, 0.3832, 0.818], ["Zr", 0.0946, 0.1803, 0.824], ["O", 0.9798, 0.241, 0.8448], ["Si", 0.5548, 0.4243, 0.7695], ["O", 0.5702, 0.6398, 0.8284], ["Zr", 0.557, 0.5112, 0.9165], ["O", 0.082, 0.9004, 0.7009], ["Si", 0.5083, 0.2145, 0.7249], ["O", 0.9943, 0.5008, 0.9659], ["O", 0.5479, 0.8892, 0.6944], ["O", 0.3356, 0.6592, 0.9626], ["Si", 0.9187, 0.3532, 0.8496], ["O", 0.471, 0.0056, 0.9636], ["Zr", 0.9225, 0.558, 0.7936], ["O", 0.1271, 0.3062, 0.7802], ["Si", 0.9675, 0.01, 0.9281], ["O", 0.688, 0.3541, 0.6474], ["O", 0.8332, 0.6405, 0.6473], ["Si", 0.8996, 0.7763, 0.8851], ["O", 0.975, 0.3767, 0.7055], ["O", 0.3065, 0.6551, 0.6484], ["O", 0.0745, 0.0896, 0.7408], ["O", 0.6601, 0.016, 0.804], ["Si", 0.0446, 0.9292, 0.7346], ["O", 0.4797, 0.4813, 0.6483], ["O", 0.4833, 0.4088, 0.8646], ["O", 0.4769, 0.126, 0.8557], ["Zr", 0.1799, 0.7033, 0.8716], ["Si", 0.6646, 0.8442, 0.6851], ["O", 0.8433, 0.6331, 0.9621], ["Si", 0.3247, 0.6272, 0.927], ["O", 0.2779, 0.7303, 0.9099], ["O", 0.5164, 0.022, 0.6484], ["O", 0.0723, 0.2028, 0.6904], ["O", 0.841, 0.1704, 0.9644], ["Si", 0.7146, 0.2828, 0.9043], ["O", 0.1462, 0.8201, 0.6485], ["Zr", 0.0397, 0.2576, 0.7346], ["O", 0.1899, 0.8601, 0.9634], ["Si", 0.2989, 0.9459, 0.764], ["O", 0.7531, 0.6417, 0.898], ["O", 0.346, 0.3289, 0.9152], ["O", 0.125, 0.5285, 0.7433], ["O", 0.5767, 0.3078, 0.9053], ["O", 0.6526, 0.8971, 0.9636], ["Si", 0.8477, 0.4859, 0.952], ["O", 0.8797, 0.806, 0.7397], ["O", 0.6387, 0.7204, 0.7097], ["O", 0.6593, 0.8134, 0.6496], ["Si", 0.1626, 0.8271, 0.6842], ["O", 0.6464, 0.5925, 0.7603], ["Si", 0.9724, 0.5212, 0.7197], ["O", 0.9032, 0.0139, 0.8016], ["O", 0.8546, 0.8563, 0.8591], ["O", 0.9908, 0.8924, 0.9109], ["O", 0.5845, 0.1496, 0.7032], ["O", 0.3517, 0.0053, 0.7971], ["Zr", 0.3355, 0.3292, 0.6753], ["O", 0.1071, 0.6613, 0.698], ["O", 0.3865, 0.3755, 0.7631], ["O", 0.1856, 0.3206, 0.9648], ["Si", 0.2015, 0.3207, 0.9292], ["O", 0.0777, 0.1702, 0.9157], ["O", 0.6943, 0.8536, 0.7661], ["Zr", 0.7709, 0.7976, 0.8202], ["O", 0.8112, 0.9882, 0.9191], ["O", 0.3778, 0.0792, 0.7416], ["Si", 0.4974, 0.0006, 0.6838], ["O", 0.8482, 0.1472, 0.7556], ["O", 0.0172, 0.7408, 0.8704], ["Si", 0.9424, 0.0928, 0.6689], ["O", 0.9955, 0.0082, 0.6469], ["O", 0.9742, 0.4921, 0.6469], ["O", 0.1273, 0.8846, 0.7595], ["O", 0.3295, 0.9232, 0.6923], ["O", 0.1332, 0.6471, 0.7957], ["O", 0.8616, 0.1605, 0.6484], ["Si", 0.4937, 0.4664, 0.8318], ["O", 0.0596, 0.5001, 0.8605], ["O", 0.3404, 0.5911, 0.7787], ["O", 0.5243, 0.5033, 0.961]]}, "definitions": "The barrier for holes is the channel's valence edge less the insulator's, and that for electrons is the insulator's conduction edge less the channel's. By our own rule, the glass's valence edge passes over one filled level for every 20 anions, which in oxides usually puts it 0.2 to 0.7 eV under the highest, and with nitrogen can put it further. Its conduction edge passes over up to as many empty levels that are spread over fewer than ten atoms.", "run_times": ["r²SCAN and HSE06 on the channel's crystal (8 atoms): 8 s on 16 vCPUs (Intel Xeon).", "melt, quench and vibrations of the glass with PET-MAD, 6 runs (111 atoms): 1,100 to 2,789 s each on 4 vCPUs (AMD EPYC, Intel Xeon).", "r²SCAN relaxation of the glass in the DFT code, 6 runs (111 atoms): 137 to 367 s each on 16 vCPUs (AMD EPYC, Intel Xeon).", "levels of the glass in the DFT code, once with HSE06 and twice with dielectric-dependent PBE0, 6 runs (111 atoms): 236 to 490 s each on 16 vCPUs (AMD EPYC, Intel Xeon).", "melt and quench of the insulator on the channel with PET-MAD, 10 runs (282 atoms): 1,177 to 1,919 s each on 16 vCPUs (AMD EPYC).", "r²SCAN relaxation of the stack in the DFT code, 10 runs (378 atoms): 155 to 318 s each on 16 vCPUs (AMD EPYC, Intel Xeon)."]}